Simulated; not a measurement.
{"formula": "MnRu", "space_group": "Pm-3m", "property": "magnetocrystalline anisotropy and orbital moments", "method": {"name": "r²SCAN with spin–orbit coupling, by second variation with a local stand-in for r²SCAN's exchange–correlation kernel in the spins' response", "program": "dft", "known_error": "On 20 ferromagnetic metals in our tests, given their measured structures and orders, it had the measured easy direction for 15 and the anisotropy constant within a factor of two for 10, but another order can reverse its sign."}, "notes": ["These values belong to the calculated collinear order, which may well not be the real one, and another order would have others.", "The finest k-mesh has 18,522 points, with 43 empty bands and a smearing of 0.1 eV.", "By its cubic symmetry the crystal has no anisotropy of second order.", "The remaining notes are on the crystal's structure and ground state.", "r²SCAN can give a metal moments that are too large, or that the real one lacks, and can choose the wrong order.", "r²SCAN's large moments on Mn made several metals' volumes over 5% too large in our tests."], "caution": "Some of these results are doubtful; see the notes after them.", "values": {"anisotropy_constant_MJ_per_m3": null}, "structure": {"cell": {"a": 2.994}, "sites": [["Mn", "1a", 0, 0, 0], ["Ru", "1b", 0.5, 0.5, 0.5]], "relaxed_in": "r²SCAN", "starting_structure": "a calculated one from the Alexandria database"}, "ground_state": {"method": "r²SCAN", "program": "dft", "energy_above_hull_meV_per_atom": 0, "magnetic_order": "ferromagnetic"}, "notes_on_the_results": {"notes": ["The cell in which it was calculated lacks the crystal's cubic symmetry, so the constant below is only that cell's error, and isn't given as a value.", "Spin–orbit coupling is added to the collinear state by second variation. In r²SCAN the spin moments within atomic spheres are Mn 3.41, Ru −0.26 μB. The net spin moment gives μ₀M = 1.36 T.", "The spins come out lying in the plane at right angles to b. Along b they cost 0.0001 meV per magnetic atom more, so K = −0.001 MJ/m³, to within about 0.041 from the k-points and their smearing. K is too near its error, so which direction is easier isn't settled.", "In meV per magnetic atom, the energy along a less that along b is made of −0.0001 from spin–orbit coupling in second variation and +0.0000 from the dipolar fields of every atom's moment (without a sample's shape). Half the change in each element's spin–orbit energy is Mn +0.0000, Ru −0.0001. That splits what two elements cause together equally between them, and would add up to the first part if second order were exact.", "Orbital moments within atomic spheres, in second variation, with the spins along b and then along a, and positive where parallel to the atom's spin: Mn 0.022 and 0.022; Ru 0.045 and 0.045 μB.", "The anisotropy field 2|K|/M would be 0.0012 T, but no field, magnetic hardness or energy product is given as a value, since K's sign isn't settled.", "The remaining notes are on the crystal's structure and ground state.", "The crystal's relaxation moved far from the starting structure.", "The crystal's relaxation began in space group Pmma with 4 atoms in the primitive cell, and ended within 0.03 Å of the higher symmetry of space group Pm-3m."]}, "run_times": {"this_property": ["r²SCAN single point with force-theorem magnetic anisotropy, 2 runs (4 atoms, 686 k-points, spin-polarised): 15 s and 44 s (5,488-point k-mesh for the non-self-consistent bands) on 4 vCPUs (AMD EPYC).", "r²SCAN single point with force-theorem magnetic anisotropy (4 atoms, 686 k-points, 18,522-point k-mesh for the non-self-consistent bands, spin-polarised): 31 s on 16 vCPUs (AMD EPYC).", "pymatgen, Ewald sums of magnetic dipoles: 1 s on 4 vCPUs (AMD EPYC).", "Together these used 12 vCPU-minutes."]}}